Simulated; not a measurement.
{"material": "Ni(111) on C(001) (diamond structure)", "family": "metal films on covalent crystals", "design": {"metal": "Ni(111)", "substrate": "diamond(001)"}, "interface": "Ni(111) on C(001) (diamond structure)", "metal_structure": "fcc", "model": "A clean film on a clean face, at 0 K. It is strained to a common cell with at least six of its atoms to a layer, and never to a smaller one or a multiple of that, even where the two lattices match, so it usually meets the face at many different sites. The work of adhesion is the work to part them, or twice the metal's surface energy if that is less. The contact angle follows from it by the Young–Dupré equation.", "method": "r²SCAN+rVV10 with PAW at 450 eV, in the DFT code. The learned potential PET-MAD searched for the face's reconstruction and the film's placing, and DFT relaxed the lowest that it found, with the ceramic's lower half held and the film's outer layers rigid. There is no dipole correction. Each material's crystal and surface energy, and an insulator's band edges, were calculated once beforehand, and aren't among this design's timed runs.", "check_against_measurements": {"summary": "This method failed its check. The work of adhesion was compared with published wetting, mostly read at second hand. Nearly all is of liquid drops, whose works were divided by 0.78, the median ratio of the liquids' measured tensions to the calculated surface energies. On 27 pairs, changes were 0.65 J/m² off, where 0.45 was allowed and predicting none gives 0.61, and the values were 0.7 J/m² too high on average, perhaps because the measured faces were oxidised. Changes of metal on one crystal were 0.44 off, against 0.70, and changes of crystal 0.92, against 0.36. The angle was not scored, and the height and the barrier are unchecked. Only six of the listed crystals were compared, and no film of Sb, Bi or a compound.", "properties": {}}, "warnings": ["The pair was screened for reactions by a potential with no spin, which can miss this metal's."], "work_of_adhesion_J_per_m2": 4.03, "work_to_part_J_per_m2": 4.03, "work_to_part_before_sides_relax_J_per_m2": 6.42, "work_to_part_by_PET_MAD_J_per_m2": 3.41, "given_back_as_sides_relax_J_per_m2": {"film": 0.19, "ceramic": 2.19}, "contact_angle_degrees": 51, "metal_surface_energy_J_per_m2": 2.47, "ceramic_surface_energy_mean_of_both_faces_J_per_m2": 5.57, "first_layer_above_highest_ceramic_atom_angstrom": 1.61, "first_layer_to_nearest_ceramic_atom": {"Ni–C": {"least_angstrom": 1.88, "mean_angstrom": 2.04, "film_atoms": 12, "film_atoms_near_the_least": 10, "near_means_within_angstrom": 0.35}}, "in_the_top_angstrom_of_a_cell_of_the_bare_face": "4 C", "area_angstrom2": 63.3, "film_principal_strains": [0.0264, -0.0123], "angle_as_laid_between_film_shortest_in_plane_bond_and_face_shortest_repeat_degrees": 31.0, "k_mesh": [5, 2, 1], "electron_barrier_with_HSE06_edges_eV": 4.32, "ceramic_HSE06_gap_on_its_mesh_eV": 5.34, "barrier_range_over_the_middle_atoms_eV": 0.44, "barrier_definition": "The bulk's HSE06 conduction edge, lined up on the electrostatic potential at the slab's middle atoms, less the slab's r²SCAN+rVV10 Fermi level. The range is the span of those atoms' line-ups. That span is between single sites of a thin, relaxed slab, and isn't the mean's error. In 173 test designs the innermost atoms alone moved the mean by at most about 0.25 eV.", "bulk_HSE06_and_r2SCAN_edges_seconds_on_16_CPUs": 7, "structure_relaxed_by_PET_MAD": {"cell_angstrom": [[5.032, 0.0, 0.0], [0.0, 12.58, 0.0], [0.0, 0.0, 26.504]], "elements": ["C", "C", "C", "C", "C", "C", "C", "C", "C", "C", "C", "C", "C", "C", "C", "C", "C", "C", "C", "C", "C", "C", "C", "C", "C", "C", "C", "C", "C", "C", "C", "C", "C", "C", "C", "C", "C", "C", "C", "C", "C", "C", "C", "C", "C", "C", "C", "C", "C", "C", "C", "C", "C", "C", "C", "C", "C", "C", "C", "C", "C", "C", "C", "C", "C", "C", "C", "C", "C", "C", "C", "C", "C", "C", "C", "C", "C", "C", "C", "C", "C", "C", "C", "C", "C", "C", "C", "C", "C", "C", "C", "C", "C", "C", "C", "C", "C", "C", "C", "C", "Ni", "Ni", "Ni", "Ni", "Ni", "Ni", "Ni", "Ni", "Ni", "Ni", "Ni", "Ni", "Ni", "Ni", "Ni", "Ni", "Ni", "Ni", "Ni", "Ni", "Ni", "Ni", "Ni", "Ni", "Ni", "Ni", "Ni", "Ni", "Ni", "Ni", "Ni", "Ni", "Ni", "Ni", "Ni", "Ni", "Ni", "Ni", "Ni", "Ni", "Ni", "Ni", "Ni", "Ni", "Ni", "Ni", "Ni", "Ni"], "positions_angstrom": [[0.687, 1.26, 5.5], [0.687, 3.776, 5.5], [0.687, 6.292, 5.5], [0.687, 8.807, 5.5], [0.687, 11.323, 5.5], [4.344, 1.26, 5.5], [4.344, 3.776, 5.5], [4.344, 6.292, 5.5], [4.344, 8.808, 5.5], [4.344, 11.323, 5.5], [1.165, 0.002, 6.179], [1.165, 2.517, 6.179], [1.165, 5.033, 6.179], [1.165, 7.549, 6.179], [1.165, 10.065, 6.179], [3.866, 0.002, 6.179], [3.866, 2.518, 6.179], [3.866, 5.034, 6.179], [3.866, 7.549, 6.179], [3.866, 10.065, 6.179], [5.031, 0.001, 7.237], [5.031, 2.517, 7.237], [5.031, 5.033, 7.237], [5.031, 7.549, 7.237], [5.031, 10.065, 7.237], [2.516, 0.001, 6.983], [2.516, 2.517, 6.983], [2.516, 5.033, 6.983], [2.516, 7.549, 6.983], [2.516, 10.065, 6.983], [2.516, 1.259, 7.928], [2.516, 3.775, 7.928], [2.516, 6.291, 7.928], [2.516, 8.806, 7.928], [2.516, 11.322, 7.928], [5.032, 1.259, 8.072], [5.032, 3.775, 8.072], [5.032, 6.291, 8.072], [5.032, 8.807, 8.072], [5.032, 11.323, 8.072], [1.258, 1.258, 8.896], [1.258, 3.774, 8.896], [1.258, 6.29, 8.896], [1.258, 8.806, 8.896], [1.258, 11.322, 8.896], [3.774, 1.258, 8.896], [3.774, 3.774, 8.896], [3.774, 6.29, 8.896], [3.774, 8.806, 8.896], [3.774, 11.322, 8.896], [1.276, 0.001, 9.794], [1.279, 2.515, 9.779], [1.274, 5.031, 9.779], [1.279, 7.549, 9.779], [1.276, 10.063, 9.794], [3.754, 0.001, 9.794], [3.751, 2.515, 9.779], [3.757, 5.032, 9.778], [3.751, 7.55, 9.778], [3.754, 10.063, 9.794], [-0.001, 0.01, 10.651], [-0.001, 2.518, 10.619], [-0.001, 5.032, 10.64], [-0.001, 7.546, 10.619], [-0.001, 10.055, 10.651], [2.515, -0.005, 10.731], [2.515, 2.517, 10.713], [2.515, 5.031, 10.688], [2.515, 7.547, 10.712], [2.515, 10.069, 10.731], [2.515, 1.246, 11.63], [2.515, 3.798, 11.602], [2.515, 6.265, 11.598], [2.515, 8.819, 11.63], [2.515, 11.322, 11.677], [5.031, 11.322, 11.499], [5.031, 1.306, 11.509], [5.031, 3.741, 11.486], [5.031, 6.323, 11.484], [5.031, 8.759, 11.51], [1.201, 1.287, 12.481], [1.203, 3.777, 12.45], [1.204, 6.286, 12.446], [1.202, 8.778, 12.483], [1.177, 11.322, 12.508], [3.827, 1.287, 12.481], [3.826, 3.777, 12.45], [3.826, 6.286, 12.445], [3.827, 8.778, 12.483], [3.851, 11.323, 12.508], [0.796, 0.028, 13.28], [1.192, 2.553, 13.346], [0.798, 5.032, 13.216], [1.195, 7.507, 13.341], [0.798, 10.038, 13.286], [4.23, 0.028, 13.281], [3.839, 2.553, 13.345], [4.23, 5.032, 13.216], [3.835, 7.507, 13.34], [4.229, 10.038, 13.287], [-0.002, 2.793, 14.837], [2.515, 2.797, 14.746], [1.26, 5.046, 15.052], [-0.001, 7.257, 14.824], [3.767, 5.046, 15.053], [2.514, 7.255, 14.735], [1.275, 9.342, 15.048], [-0.001, 11.297, 15.181], [3.756, 9.342, 15.05], [2.515, 11.303, 15.177], [1.272, 0.689, 15.047], [3.757, 0.688, 15.049], [-0.002, 1.484, 17.023], [2.515, 1.491, 17.007], [1.26, 3.549, 16.957], [-0.002, 5.672, 17.029], [3.769, 3.549, 16.957], [2.514, 5.666, 17.024], [1.263, 7.731, 16.953], [-0.002, 9.817, 17.08], [3.765, 7.731, 16.954], [2.514, 9.824, 17.08], [1.26, 11.959, 17.097], [3.769, 11.959, 17.097], [-0.001, 0.026, 19.002], [2.515, 0.026, 19.002], [1.257, 2.123, 19.002], [-0.001, 4.219, 19.002], [3.773, 2.123, 19.002], [2.515, 4.219, 19.002], [1.257, 6.316, 19.002], [-0.001, 8.412, 19.002], [3.773, 6.316, 19.002], [2.515, 8.412, 19.002], [1.257, 10.509, 19.002], [3.773, 10.509, 19.002], [-0.001, 2.822, 21.004], [2.515, 2.822, 21.004], [1.257, 4.918, 21.004], [-0.001, 7.015, 21.004], [3.773, 4.918, 21.004], [2.515, 7.015, 21.004], [1.257, 9.111, 21.004], [-0.001, 11.208, 21.004], [3.773, 9.111, 21.004], [2.515, 11.208, 21.004], [1.257, 0.725, 21.004], [3.773, 0.725, 21.004]]}, "structure_relaxed_by_DFT": {"cell_angstrom": [[5.032, 0.0, 0.0], [0.0, 12.58, 0.0], [0.0, 0.0, 26.504]], "elements": ["C", "C", "C", "C", "C", "C", "C", "C", "C", "C", "C", "C", "C", "C", "C", "C", "C", "C", "C", "C", "C", "C", "C", "C", "C", "C", "C", "C", "C", "C", "C", "C", "C", "C", "C", "C", "C", "C", "C", "C", "C", "C", "C", "C", "C", "C", "C", "C", "C", "C", "C", "C", "C", "C", "C", "C", "C", "C", "C", "C", "C", "C", "C", "C", "C", "C", "C", "C", "C", "C", "C", "C", "C", "C", "C", "C", "C", "C", "C", "C", "C", "C", "C", "C", "C", "C", "C", "C", "C", "C", "C", "C", "C", "C", "C", "C", "C", "C", "C", "C", "Ni", "Ni", "Ni", "Ni", "Ni", "Ni", "Ni", "Ni", "Ni", "Ni", "Ni", "Ni", "Ni", "Ni", "Ni", "Ni", "Ni", "Ni", "Ni", "Ni", "Ni", "Ni", "Ni", "Ni", "Ni", "Ni", "Ni", "Ni", "Ni", "Ni", "Ni", "Ni", "Ni", "Ni", "Ni", "Ni", "Ni", "Ni", "Ni", "Ni", "Ni", "Ni", "Ni", "Ni", "Ni", "Ni", "Ni", "Ni"], "positions_angstrom": [[0.687, 1.26, 5.5], [0.687, 3.776, 5.5], [0.687, 6.292, 5.5], [0.687, 8.807, 5.5], [0.687, 11.323, 5.5], [4.344, 1.26, 5.5], [4.344, 3.776, 5.5], [4.344, 6.292, 5.5], [4.344, 8.808, 5.5], [4.344, 11.323, 5.5], [1.165, 0.002, 6.179], [1.165, 2.517, 6.179], [1.165, 5.033, 6.179], [1.165, 7.549, 6.179], [1.165, 10.065, 6.179], [3.866, 0.002, 6.179], [3.866, 2.518, 6.179], [3.866, 5.034, 6.179], [3.866, 7.549, 6.179], [3.866, 10.065, 6.179], [5.031, 0.001, 7.237], [5.031, 2.517, 7.237], [5.031, 5.033, 7.237], [5.031, 7.549, 7.237], [5.031, 10.065, 7.237], [2.516, 0.001, 6.983], [2.516, 2.517, 6.983], [2.516, 5.033, 6.983], [2.516, 7.549, 6.983], [2.516, 10.065, 6.983], [2.516, 1.259, 7.928], [2.516, 3.775, 7.928], [2.516, 6.291, 7.928], [2.516, 8.806, 7.928], [2.516, 11.322, 7.928], [5.032, 1.259, 8.072], [5.032, 3.775, 8.072], [5.032, 6.291, 8.072], [5.032, 8.807, 8.072], [5.032, 11.323, 8.072], [1.258, 1.258, 8.896], [1.258, 3.774, 8.896], [1.258, 6.29, 8.896], [1.258, 8.806, 8.896], [1.258, 11.322, 8.896], [3.774, 1.258, 8.896], [3.774, 3.774, 8.896], [3.774, 6.29, 8.896], [3.774, 8.806, 8.896], [3.774, 11.322, 8.896], [1.277, 0.001, 9.791], [1.28, 2.514, 9.779], [1.274, 5.031, 9.781], [1.28, 7.548, 9.779], [1.278, 10.061, 9.791], [3.754, 0.001, 9.791], [3.752, 2.514, 9.779], [3.758, 5.031, 9.781], [3.752, 7.548, 9.779], [3.754, 10.061, 9.791], [0.0, 0.011, 10.648], [0.0, 2.517, 10.623], [0.0, 5.03, 10.646], [0.0, 7.545, 10.623], [0.0, 10.05, 10.648], [2.516, -0.006, 10.727], [2.516, 2.515, 10.713], [2.516, 5.03, 10.692], [2.516, 7.546, 10.714], [2.516, 10.067, 10.727], [2.516, 1.24, 11.628], [2.516, 3.797, 11.604], [2.516, 6.262, 11.603], [2.516, 8.82, 11.629], [2.516, 11.32, 11.667], [5.032, 11.319, 11.486], [5.032, 1.305, 11.512], [5.032, 3.735, 11.494], [5.032, 6.323, 11.492], [5.032, 8.756, 11.513], [1.21, 1.285, 12.482], [1.211, 3.769, 12.456], [1.211, 6.288, 12.453], [1.209, 8.774, 12.484], [1.179, 11.319, 12.486], [3.823, 1.285, 12.482], [3.822, 3.769, 12.456], [3.822, 6.288, 12.453], [3.824, 8.774, 12.484], [3.853, 11.319, 12.486], [0.8, 0.015, 13.266], [1.229, 2.543, 13.346], [0.8, 5.028, 13.221], [1.228, 7.511, 13.343], [0.801, 10.045, 13.272], [4.233, 0.015, 13.266], [3.803, 2.543, 13.346], [4.233, 5.028, 13.221], [3.806, 7.511, 13.343], [4.232, 10.045, 13.272], [0.0, 2.826, 14.819], [2.516, 2.828, 14.765], [1.258, 5.03, 15.044], [0.001, 7.217, 14.816], [3.774, 5.03, 15.044], [2.517, 7.216, 14.757], [1.268, 9.302, 15.018], [0.002, 11.3, 15.1], [3.767, 9.302, 15.018], [2.518, 11.3, 15.098], [1.271, 0.717, 15.014], [3.764, 0.717, 15.014], [0.001, 1.502, 16.995], [2.517, 1.506, 16.982], [1.262, 3.572, 16.946], [0.001, 5.703, 17.0], [3.772, 3.572, 16.946], [2.516, 5.703, 16.985], [1.262, 7.776, 16.952], [0.001, 9.866, 17.038], [3.771, 7.776, 16.952], [2.517, 9.868, 17.036], [1.261, 11.972, 17.044], [3.774, 11.972, 17.044], [0.0, 0.055, 18.981], [2.516, 0.055, 18.981], [1.258, 2.151, 18.981], [0.0, 4.248, 18.981], [3.774, 2.151, 18.981], [2.516, 4.248, 18.981], [1.258, 6.344, 18.981], [0.0, 8.441, 18.981], [3.774, 6.344, 18.981], [2.516, 8.441, 18.981], [1.258, 10.538, 18.981], [3.774, 10.538, 18.981], [0.0, 2.85, 20.982], [2.516, 2.85, 20.982], [1.258, 4.947, 20.982], [0.0, 7.043, 20.982], [3.774, 4.947, 20.982], [2.516, 7.043, 20.982], [1.258, 9.14, 20.982], [0.0, 11.236, 20.982], [3.774, 9.14, 20.982], [2.516, 11.236, 20.982], [1.258, 0.754, 20.982], [3.774, 0.754, 20.982]]}, "run_times": ["search of a film's placings with PET-MAD (148 atoms): 146 s on 16 vCPUs (AMD EPYC).", "r²SCAN+rVV10 relaxation of a slab (148 atoms): 611 s on 60 vCPUs (AMD EPYC).", "r²SCAN+rVV10 relaxation of a slab, 4 runs (48 to 100 atoms): 55 to 512 s each on 16 vCPUs (AMD EPYC, Intel Xeon).", "r²SCAN+rVV10 levels of a slab (148 atoms): 286 s on 60 vCPUs (AMD EPYC)."]}